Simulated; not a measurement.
{"formula": "SmBO3", "space_group": "P-1", "property": "relaxed structure and formation energy", "method": {"name": "r²SCAN", "program": "our DFT code", "known_error": "On compounds of trivalent lanthanides with 4f in the core in our tests, it missed measured volumes by 1.5% and five formation enthalpies by 0.1 eV per atom on average. Its competing phases and elements may have used any of our builds. Put on one zero, their energies agreed within 0.13 meV per atom in nine of ten, but about one magnetic run in fifty ended in another state."}, "notes": ["The hull is built from a list of measured and predicted phases of these elements, in the same method. Most of those were relaxed by a learned potential and then loosely by DFT, which in a few left the potential's cell as it was.", "A label such as Sm1 counts that element's sites, in the structure's order.", "The formation energy is relative to rhombohedral Sm, α-rhombohedral B and O₂ molecules.", "A real form can lie above another if it is made at high pressure or temperature. DFT can also misrank two forms, as r²SCAN puts rutile above anatase, and hcp Co above bcc.", "Sm is calculated as trivalent, with its 4f electrons held in the core, so their moment and levels are left out. Its PAW file is pslibrary's, regenerated with an added f projector that was set by agreement with VASP.", "Holding 4f in the core leaves false steps in formation energy from one lanthanide to the next. In our tests against measurement, and relative to La₂O₃, the sesquioxides in plain r²SCAN are bound too weakly by 0.4 eV for each Pr, 0.25 for Nd and 0.1 for Sm, and too strongly by up to 0.1 for Tb to Er and 0.2 for Tm. Gd's and Lu's, with 4f in the valence, are 0.15 and 0.2 too weak on that scale. The steps are smaller in alloys. The energy above the hull mostly cancels these steps. A frozen 4f shell overstates the lanthanides' contraction. In our r²SCAN tests against measured cells, insulators' volumes were typically 2% too large with Pr or Nd and 1 to 2% too small with Dy to Tm, against 0.5% too large with Y, La or Lu. Sm's empty 4f level may really lie below the conduction band, and narrow the gap.", "The gap in r²SCAN is usually too narrow, unless a real 4f level lies inside it."], "values": {"formation_energy_eV_per_atom": -3.326, "energy_above_hull_meV_per_atom": 10, "band_gap_eV": 5.81, "gap_is_direct": false, "least_direct_gap_eV": 5.99, "density_g_per_cm3": 5.91, "volume_Å3_per_atom": 11.76, "magnetic_order_without_4f_moments": "none", "dimensions_of_bonding": 3, "is_polar": false, "nearest_neighbours_Å": {"B–O": 1.35, "Sm–O": 2.29}, "neighbours": {"Sm1": "8 O at 2.29 to 2.62 Å [1 more O at 3.19 Å]", "Sm2": "8 O at 2.29 to 2.59 Å", "B1 and B2": "3 O at 1.35 to 1.40 Å", "O1": "1 B at 1.36 Å and 2 Sm at 2.29 and 2.39 Å", "O2, O3, O4 and O5": "1 B at 1.38 to 1.40 Å and 3 Sm at 2.38 to 2.60 Å", "O6": "1 B at 1.35 Å and 2 Sm at 2.29 and 2.62 Å"}, "shortest_distances_of_other_pairs_Å": {"Sm–B": 2.78, "Sm–Sm": 3.75}, "lowest_mixture_of_other_formulas": [{"formula": "Sm2B4O9", "space_group": "P-1", "share_of_atoms": 0.75, "formation_energy_eV_per_atom": -3.099, "structure_is_from": "the Materials Project"}, {"formula": "Sm2O3", "space_group": "Ia-3", "share_of_atoms": 0.25, "formation_energy_eV_per_atom": -3.729, "structure_is_from": "the Materials Project"}], "energy_above_that_mixture_meV_per_atom": -70}, "measured": ["Measured at an unlisted temperature, in space group P1: a = 6.242 Å, b = 6.493 Å, c = 6.499 Å, α = 93.33°, β = 107.79° and γ = 107.42° (Koordinatsionnaya Khimiya 2, 286, 1976; COD 1511275). The relaxed volume is 0.3% smaller. The relaxed crystal is more symmetric than the measured one: its cell's shape differs by strains of up to 0.2%, and its atoms are displaced by up to 0.16 Å.", "Measured on SmBO3 (P1): volume 11.80 Å³/atom (diffraction)."], "structure": {"cell": {"a": 6.234, "b": 6.487, "c": 6.492, "alpha": 93.09, "beta": 107.9, "gamma": 107.44}, "sites": [["Sm", "2i", 0.0589, 0.3455, 0.271], ["Sm", "2i", 0.4377, 0.2178, 0.8133], ["B", "2i", 0.0228, 0.7861, 0.2405], ["B", "2i", 0.4906, 0.2712, 0.2763], ["O", "2i", 0.0305, 0.0262, 0.7706], ["O", "2i", 0.0892, 0.3636, 0.6464], ["O", "2i", 0.1499, 0.7169, 0.1281], ["O", "2i", 0.3752, 0.3845, 0.1279], ["O", "2i", 0.3781, 0.8343, 0.7971], ["O", "2i", 0.4541, 0.2662, 0.4708]], "relaxed_in": "r²SCAN", "before_relaxation": {"source": "a calculated one from the Materials Project", "space_group": "P-1", "cell": {"a": 6.239, "b": 6.49, "c": 6.494, "alpha": 93.08, "beta": 107.93, "gamma": 107.56}, "sites": [["Sm", "2i", 0.0585, 0.3457, 0.2712], ["Sm", "2i", 0.438, 0.2179, 0.8135], ["B", "2i", 0.0228, 0.7867, 0.2403], ["B", "2i", 0.4904, 0.271, 0.2766], ["O", "2i", 0.0303, 0.0254, 0.7707], ["O", "2i", 0.0896, 0.3634, 0.6466], ["O", "2i", 0.1501, 0.7176, 0.1281], ["O", "2i", 0.3746, 0.3841, 0.1278], ["O", "2i", 0.3782, 0.8345, 0.7967], ["O", "2i", 0.4545, 0.2664, 0.4715]]}}, "notes_on_the_results": {"notes": ["DFT reaches this structure both by itself and after a learned potential has taken the relaxation's first steps. No distortion of lower symmetry was looked for, except any that an order of spins or orbitals brings, so the crystal may be unstable against one.", "Through its 8 O, each Sm shares edges with 6 Sm and 2 B, and corners with 2 Sm and 4 B. Through its 3 O, each B shares edges with 2 Sm, and corners with 4 Sm.", "The crystal lies 10 meV per atom above another structure of this formula, one built by analogy with a form of GdBO₃, in space group C2/c. That structure has a formation energy of −3.336 eV per atom and 11.6 Å³ per atom, and is listed with 30 atoms in its primitive cell. On its own mesh of k-points, that structure's gap is 5.7 eV in r²SCAN.", "The relaxed crystal is itself among the listed phases, one from the Materials Project, and the Materials Project or the COD lists a sample in its space group.", "No moments survive from a start with parallel spins.", "The band gap is indirect, from Γ to a point near k = (−0.37, 0.07, 0.53). The least direct gap lies at Γ. Here k is in the reciprocal axes of the conventional cell."]}, "run_times": {"relaxation_and_ground_state": ["The learned potential PET-OMat, first guess at the structure, which DFT may not use (20 atoms): 16 s on 4 vCPUs (AMD EPYC).", "Our DFT code, r²SCAN single point, 3 runs (20 atoms): from 5 s (48 k-points, spin-polarised) to 8 s (180 k-points) on 16 vCPUs (AMD EPYC), summing to 20 s.", "Our DFT code, r²SCAN relaxation, 2 runs (20 atoms): 6 s (36 k-points, 3 steps) and 11 s (48 k-points, 7 steps) on 16 vCPUs (AMD EPYC).", "Our DFT code, r²SCAN single point with band energies, 3 runs (20 atoms, 48 k-points): from 6 s (bands at 45 k-points) to 11 s (bands at 180 k-points) on 16 vCPUs (AMD EPYC), summing to 25 s.", "Together these used 18 vCPU-minutes."]}}